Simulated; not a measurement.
{"formula": "C7H2F4N2O", "space_group": "P2_1/c", "property": "refractive index and optical absorption", "method": {"name": "r²SCAN+rVV10 by independent particles, moved to HSE06's gap, without excitons, local fields, phonons or spin–orbit coupling", "program": "dft", "known_error": "In our tests on three crystals of molecules or rare-gas atoms the refractive index was 6 to 9% too high, partly because their relaxed cells are denser than the measured ones."}, "notes": ["Local fields, which are strong in a molecule or a molecular ion, would lower the index most along its bonds, and can halve the birefringence, though they hardly changed a carbonate's.", "The onsets rest on HSE06's gap, which is too narrow in such crystals, and leave out excitons, which lower a real edge and so take back much of that error, or reverse it. In our two tests, that gap lay 0.3 and 0.4 eV above the measured edge of absorption.", "The remaining notes are on the crystal's structure and ground state.", "In a crystal of molecules, the gap in r²SCAN+rVV10 was typically 35 to 45% narrower than by G₀W₀ in our tests."], "values": {"refractive_index_at_long_wavelengths": 1.72, "electronic_permittivity": 2.95, "refractive_index_at_589_nm": 1.76, "refractive_index_at_589_nm_by_polarisation": {"at 20° from c": 1.59, "along b": 1.67, "at 30° from a": 1.99}, "birefringence_at_long_wavelengths": 0.351, "birefringence_at_589_nm": 0.392, "abbe_number": 24, "onset_of_direct_absorption_at_1_per_μm_eV": 5.22, "onset_above_band_gap_eV": 0.47, "onset_of_direct_absorption_at_10_per_μm_eV": 5.25, "direct_absorption_at_589_nm_per_μm": 0, "efficiency_of_an_ideal_solar_cell_0.5_μm_thick_by_direct_absorption_percent": 0.0}, "structure": {"cell": {"a": 13.468, "b": 4.717, "c": 10.959, "beta": 100.15}, "sites": [["C", "4e", 0.0527, 0.1856, 0.4095], ["C", "4e", 0.2034, 0.5315, 0.9467], ["C", "4e", 0.2033, 0.1833, 0.5349], ["C", "4e", 0.289, 0.6917, 0.9452], ["C", "4e", 0.2882, 0.2415, 0.6217], ["C", "4e", 0.3748, 0.6302, 0.0315], ["C", "4e", 0.3747, 0.0841, 0.619], ["H", "4e", 0.0855, 0.6412, 0.7923], ["H", "4e", 0.0855, 0.0222, 0.0587], ["O", "4e", 0.0356, 0.7499, 0.6376], ["N", "4e", 0.1094, 0.5269, 0.8716], ["N", "4e", 0.1102, 0.1871, 0.0098], ["F", "4e", 0.2907, 0.6012, 0.3622], ["F", "4e", 0.2878, 0.0528, 0.2056], ["F", "4e", 0.4587, 0.721, 0.5326], ["F", "4e", 0.458, 0.1358, 0.7002]], "relaxed_in": "r²SCAN+rVV10", "starting_structure": "a measured one from the Crystallography Open Database"}, "ground_state": {"method": "r²SCAN+rVV10", "program": "dft", "energy_above_hull_meV_per_atom": 234, "magnetic_order": "none"}, "notes_on_the_results": {"notes": ["Every transition is moved up by 0.98 eV, which makes the least direct gap 4.83 eV, as in HSE06. The band gap in HSE06 is 4.74 eV, and without phonons nothing is absorbed between the two.", "The transition across r²SCAN+rVV10's least direct gap, at Γ, is forbidden or nearly so: its Kane energy 2|p|²/m is under 0.01 eV. The first transition at that point whose mean Kane energy is 1 eV or more lies 0.68 eV higher.", "Direct absorption that is under 1 per μm, but can still matter in a thick piece, begins at the least direct gap of 4.83 eV.", "Some polarisation reaches 1 per μm at 5.20 eV, and at 5.31 eV all of them do, a spread of 0.11 eV. The first polarisation lies at 21° from a and the last at 13° from c, 88° apart.", "Up to 12 eV, the mean ε₂, smoothed by 0.1 eV, has peaks of 7.0 at 6.0 eV, 0.83 at 9.0 eV and 1.8 at 9.9 eV.", "The remaining notes are on the crystal's structure and ground state.", "Its volume ends 8% smaller than in the measured structure from which it began. The calculation leaves out thermal and zero-point expansion."]}, "run_times": {"this_property": ["HSE06 single point with band energies (64 atoms, 8 k-points, bands at 4 k-points): 37 s on 16 vCPUs (Intel Xeon).", "r²SCAN+rVV10 single point with independent-particle optics (64 atoms, 30 k-points, 309 bands, k·p interpolation between the k-points): 81 s on 16 vCPUs (Intel Xeon).", "r²SCAN+rVV10 single point with independent-particle optics (64 atoms, 30 k-points, 1 k-point for the optics, 99 empty bands): 50 s on 16 vCPUs (Intel Xeon).", "Together these used 45 vCPU-minutes."]}}